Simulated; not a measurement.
{"formula": "Zr5Mo", "space_group": "P4/mmm", "property": "relaxed structure and formation energy", "method": {"name": "r²SCAN", "program": "dft", "known_error": "On alloys and other crystals with few anions or none in our tests, it missed measured formation enthalpies by 0.05 eV per atom and volumes by 1.5% on average. Its competing phases and elements may have used any of our builds. Put on one zero, their energies agreed within 0.13 meV per atom in nine of ten, but about one magnetic run in fifty ended in another state."}, "notes": ["A learned potential took the relaxation's first steps, and DFT finished it. No distortion of lower symmetry was looked for, except any that an order of spins or orbitals brings, so the crystal may be unstable against one.", "The hull is built from a list of measured and predicted phases of these elements, in the same method. Most of those were relaxed by a learned potential and then loosely by DFT, which in a few left the potential's cell as it was.", "In our tests the cohesive energies of 22 transition metals missed by 0.4 eV per atom on average, and a compound carries its elements' errors in proportion.", "The states at the Fermi level are averaged over about 0.1 eV.", "A label such as Zr1 counts that element's sites, in the structure's order.", "The formation energy is relative to ω-Zr (lower in r²SCAN than its usual form) and bcc Mo."], "values": {"formation_energy_eV_per_atom": 0.064, "energy_above_hull_meV_per_atom": 96, "cohesive_energy_eV_per_atom": 5.62, "band_gap_eV": 0.0, "states_at_fermi_level_per_eV_per_atom": 1.5, "unenhanced_sommerfeld_coefficient_mJ_per_K2_per_mol_of_atoms": 3.53, "density_g_per_cm3": 7.01, "volume_Å3_per_atom": 21.78, "magnetic_order": "none", "dimensions_of_bonding": 3, "is_polar": false, "nearest_neighbours_Å": {"Zr–Mo": 2.85, "Zr–Zr": 3.17}, "neighbours": {"Zr1": "12 Zr (8 at 3.17 and 4 at 3.35 Å) [cuboctahedron]", "Zr2": "4 Mo at 2.85 Å and 9 Zr (5 at 3.18 and 4 at 3.35 Å)", "Zr3": "12 Zr (4 at 3.17, 4 at 3.18 and 4 at 3.35 Å)", "Mo": "8 Zr at 2.85 Å and 4 Mo at 3.35 Å"}, "lowest_mixture_of_other_formulas": [{"formula": "Zr", "share_of_atoms": 0.75}, {"formula": "ZrMo2", "space_group": "Fd-3m", "share_of_atoms": 0.25, "formation_energy_eV_per_atom": -0.13, "structure_is_from": "the Materials Project"}], "energy_above_that_mixture_meV_per_atom": 96}, "structure": {"cell": {"a": 3.35, "c": 11.647}, "sites": [["Zr", "1a", 0, 0, 0], ["Zr", "2g", 0, 0, 0.3637], ["Zr", "2h", 0.5, 0.5, 0.1811], ["Mo", "1d", 0.5, 0.5, 0.5]], "relaxed_in": "r²SCAN", "before_relaxation": {"source": "a calculated one from the Alexandria database", "space_group": "P4/mmm", "cell": {"a": 3.331, "c": 11.752}, "sites": [["Zr", "1a", 0, 0, 0], ["Zr", "2g", 0, 0, 0.3618], ["Zr", "2h", 0.5, 0.5, 0.181], ["Mo", "1d", 0.5, 0.5, 0.5]]}}, "notes_on_the_results": {"notes": ["Another structure of this formula, one from Alexandria in space group C2/m, lies 37 meV per atom below the crystal. That structure has a formation energy of 0.027 eV per atom and 21.8 Å³ per atom, and is listed with 6 atoms in its primitive cell. On its own mesh of k-points, that structure's gap is zero in r²SCAN.", "No lower state came from starting with parallel or opposed spins. The first, coarse run had moments, which died in the relaxation."]}, "run_times": {"relaxation_and_ground_state": ["The learned potential PET-MAD, first guess at the structure, which DFT may not use (6 atoms): 15 s on 4 vCPUs (AMD EPYC).", "r²SCAN single point, 18 runs: from 8 s (6 atoms, 256 k-points, light settings) to 50 s (12 atoms, 128 k-points, spin-polarised, light settings) on 4 vCPUs (Intel Xeon), summing to 7.5 min.", "r²SCAN relaxation, 2 runs (6 atoms, 288 k-points, spin-polarised, 5 steps): 12 to 21 s each on 16 vCPUs.", "r²SCAN single point with band energies (6 atoms, 324 k-points, bands at 164 k-points): 16 s on 4 vCPUs (Intel Xeon).", "Together these used 41 vCPU-minutes."]}}